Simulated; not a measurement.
{"formula": "LaIrSi3", "space_group": "I4mm", "property": "electric field gradients and quadrupole couplings", "method": {"name": "r²SCAN", "program": "dft", "known_error": "These runs use's own PAW data, which differ from the ground state's."}, "notes": ["The gradients are for atoms at rest. Vzz is the tensor's principal value of largest size. A coupling is the size of eQVzz/h, for the isotope's tabulated quadrupole moment Q (Stone, IAEA, INDC(NDS)-0833, 2021). A site's number counts its element's sites in the structure's order.", "Spin–orbit coupling is left out, which can move the gradients at and beside Ir. In our tests it moved some heavy elements' by next to nothing, and Bi's in Bi₂Se₃ by over half."], "caution": "Some of these results are doubtful; see the notes after them.", "structure": {"cell": {"a": 4.288, "c": 9.866}, "sites": [["La", "2a", 0, 0, 0], ["Ir", "2a", 0, 0, 0.3443], ["Si", "2a", 0, 0, 0.586], ["Si", "4b", 0, 0.5, 0.2367]], "relaxed_in": "r²SCAN", "starting_structure": "a measured one from the Crystallography Open Database"}, "values": {"sites": {"La": {"Vzz_1e21_V_per_m2": 3.13, "asymmetry": 0.0, "isotope": "139La", "quadrupole_coupling_size_MHz": 15.6, "highest_NQR_line_MHz": 3.34}, "Ir": {"Vzz_1e21_V_per_m2": -10.8, "asymmetry": 0.0, "Vzz_axis": "along c (towards a neighbouring Si)", "isotope": "191Ir", "quadrupole_coupling_size_MHz": 212, "highest_NQR_line_MHz": 106}, "Si1": {"Vzz_1e21_V_per_m2": -3.66, "asymmetry": 0.0}, "Si2": {"Vzz_1e21_V_per_m2": 6.2, "asymmetry": 0.06}}}, "ground_state": {"method": "r²SCAN", "program": "dft", "energy_above_hull_meV_per_atom": 0, "magnetic_order": "none"}, "notes_on_the_results": {"notes": ["By Löwdin's projections in the DFT code, Ir's d orbitals hold 8.10 electrons, and dxy + dx²−y² − (dxz + dyz)/2 − dz² is −0.06, with z along the axis of Vzz. These counts move charge from anions to cations, so they compare only between sites with like neighbours, and to about 0.03 electron. A positive imbalance makes Vzz more positive, but uneven p orbitals, which aren't counted, often outweigh it.", "The gradient at Ir is less sure than the known error says.", "At La, Si1 and Si2, a coarser mesh of k-points may change the gradient by up to a quarter, or by 0.04 × 10²¹ V/m² where it is small."]}, "run_times": {"this_property": ["r²SCAN single point with electric field gradients (5 atoms, 4,500 k-points): 54 s on 4 vCPUs (Intel Xeon).", "r²SCAN single point with electric field gradients on a coarser k-mesh as a check (5 atoms, 2,025 k-points): 19 s on 4 vCPUs (Intel Xeon).", "r²SCAN single point (5 atoms, 972 k-points): 11 s on 4 vCPUs (Intel Xeon).", "Together these used 5.6 vCPU-minutes."]}}